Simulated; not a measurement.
{"formula": "SrCuGe", "space_group": "Imm2", "property": "Bader charges", "method": {"name": "r²SCAN, with Bader's analysis of the density", "program": "our DFT code", "known_error": "In our tests on over 100 crystals, our DFT code's and VASP's mean charges of an element differed by 0.01 e in the median, and by about 0.3 e at most, in perchlorates, where our DFT code's match a calculation with all the electrons."}, "notes": ["A Bader charge is not an oxidation state: in a salt it's usually smaller, and in an alloy it also counts how the atoms share the space.", "Our own script averages the atoms' charges, and gives any maximum of the density on a bond between two like atoms of a non-metal or metalloid to those atoms.", "Electrons between the atoms, as in an electride, count as an atom's unless the density has a maximum there."], "caution": "The crystal's structure or ground state is in some doubt; see the notes after the results.", "structure": {"cell": {"a": 4.466, "b": 7.613, "c": 7.689}, "sites": [["Sr", "2a", 0, 0, 0], ["Sr", "2b", 0, 0.5, 0.064], ["Cu", "4d", 0, 0.2228, 0.3657], ["Ge", "4d", 0, 0.3005, 0.7007]], "relaxed_in": "r²SCAN", "starting_structure": "a calculated one from the Alexandria database"}, "values": {"mean_charges_e": {"Sr": 1.33, "Cu": -0.39, "Ge": -0.94}, "mean_basin_volumes_Å3": {"Sr": 18.5, "Cu": 20.1, "Ge": 26.7}}, "ground_state": {"method": "r²SCAN", "program": "our DFT code", "energy_above_hull_meV_per_atom": 70, "magnetic_order": "none"}, "notes_on_the_results": {"notes": ["The remaining notes are on the crystal's structure and ground state.", "Another structure of this formula, one built by analogy with a form of SrCuSi, in space group P6_3/mmc, lies 53 meV per atom below the crystal."]}, "run_times": {"this_property": ["Our DFT code, r²SCAN single point with Bader charges (6 atoms, 768 k-points): 64 s on 4 vCPUs (Intel Xeon)."]}}